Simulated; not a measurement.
{"formula": "LuFeO3", "space_group": "Pnma", "property": "Bader charges", "method": {"name": "r²SCAN+U (U = 2.5 eV on Fe), with Bader's analysis of the density", "program": "our DFT code", "known_error": "In our tests on over 100 crystals, our DFT code's and VASP's mean charges of an element differed by 0.01 e in the median, and by about 0.3 e at most, in perchlorates, where our DFT code's match a calculation with all the electrons."}, "notes": ["A Bader charge is not an oxidation state: in a salt it's usually smaller, and in an alloy it also counts how the atoms share the space.", "Our own script averages the atoms' charges, and gives any maximum of the density on a bond between two like atoms of a non-metal or metalloid to those atoms.", "The remaining notes are on the crystal's structure and ground state.", "In our tests on oxides, the gap in r²SCAN with a U missed measured ones by 0.5 eV on average, and was about as often too wide as too narrow.", "r²SCAN+U can choose the wrong magnetic order, or give one to a crystal that really has none."], "structure": {"cell": {"a": 5.553, "b": 7.588, "c": 5.204}, "sites": [["Lu", "4c", 0.0717, 0.25, 0.478], ["Fe", "4a", 0, 0, 0], ["O", "4c", 0.4519, 0.25, 0.6244], ["O", "8d", 0.1933, 0.5633, 0.6896]], "relaxed_in": "r²SCAN+U (U = 2.5 eV on Fe)", "starting_structure": "a measured one from the Crystallography Open Database"}, "values": {"mean_charges_e": {"Lu": 2.21, "Fe": 1.89, "O": -1.37}, "mean_basin_volumes_Å3": {"Lu": 11.5, "Fe": 7.3, "O": 12.0}}, "ground_state": {"method": "r²SCAN+U", "program": "our DFT code", "energy_above_hull_meV_per_atom": 0, "magnetic_order": "antiferromagnetic"}, "run_times": {"this_property": ["Our DFT code, r²SCAN+U single point with Bader charges (20 atoms, 200 k-points, spin-polarised): 53 s on 16 vCPUs (AMD EPYC)."]}}